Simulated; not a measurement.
{"material": "amorphous Si₇₀La₂₁Al₉ oxynitride with 60% N", "family": "silicate glasses and oxynitrides", "design": {"base": "Si", "second": "Al", "second_percent": 9, "third": "La", "third_percent": 21, "fourth": null, "fourth_percent": 0, "nitrogen": 60}, "nominal_atomic_percent": {"Al": 3.71, "La": 8.67, "N": 35.24, "O": 23.49, "Si": 28.89}, "method": "One cell of this glass, which learned potentials quenched from the melt and DFT then relaxed. One cell's values scatter about the glass's. Springs kept the hot anions from pairing. So fast a quench leaves more disorder than a real glass has, and the composition may really crystallise or unmix. VASP then calculated the cells in r²SCAN+rVV10 at one k-point, without spin. A cell counts as relaxed if no force is over 0.15 eV/Å. A learned potential proposes how the ions follow a strain or a field, and directions in which it slides are pinned. That can leave one cell's modulus a fifth too high. The moduli are Voigt's averages, an upper bound. Neighbours are counted within 1.32 times the cation's usual distance to its three nearest anions, and their means are over the cations. The mean bond length averages each kind of bond's median. The formation energy is from the elements' crystals and molecules, whose runs had their own cutoff and k-meshes, with no correction. The electrons' responses are plain r²SCAN's. The spectrum is of independent electrons on a finer mesh, with the empty bands raised by HSE06's shift. Tauc's line is fitted where α is 30,000 to 200,000 per cm, and no gap is given where it ends well below the cells' lowest transitions. The index is at 633 nm, from ε∞ in a finite field, with that spectrum's dispersion.", "check_against_measurements": {"summary": "Against measurements on dense films and bulk glasses of oxides and oxynitrides, this method's mean error, and its root-mean-square error in a change, were: density 1% low and 5% (45 cases); Young's modulus 18% low and 21% (29 cases); index 1% high and 3% (34 cases); dielectric constant κ 3% low and 37% (76 cases); Tauc gap 13% low and 23% (31 cases, and 1 with no value). Over amorphous materials of all sorts, they were 1% high and 2% for 50 bond lengths, and 1% high and 13% for 53 coordination numbers. No formation energy or thermal conductivity was compared.", "properties": {"density": {"bar": "met", "least_change_taken_as_resolved": "12%"}, "Young's modulus": {"bar": "missed, with an error in a change of 21% (23% among films), against a bar of 11% and 64% for predicting no change", "least_change_taken_as_resolved": "26%"}, "refractive index": {"bar": "missed, with an error in a change of 4.1% among films, against a bar of 3.5% and 19% for predicting no change", "least_change_taken_as_resolved": "7%"}, "dielectric constant κ": {"bar": "missed, with an error in a change of 37% (45% among films), against a bar of 15% and 90% for predicting no change", "least_change_taken_as_resolved": "57%"}, "Tauc gap": {"bar": "missed, with an error in a change of 23%, against a bar of 9% and 39% for predicting no change", "least_change_taken_as_resolved": "26%"}, "mean bond length": {"bar": "missed, with an error in a change of 2.7% among films, against a bar of 2% and 22% for predicting no change", "least_change_taken_as_resolved": "4%"}, "mean coordination number": {"bar": "missed, with an error in a change of 13% (15% among films), against a bar of 10% and 69% for predicting no change", "least_change_taken_as_resolved": "17%"}}}, "atoms_in_the_cell": {"Al": 4, "La": 9, "N": 35, "O": 23, "Si": 28}, "density_g_per_cm3": 3.818, "youngs_modulus_gpa": 120.369, "mean_coordination": 4.39, "mean_bond_length_angstrom": 1.954, "formation_energy_ev_per_atom": -1.976, "bulk_modulus_gpa": 90.763, "shear_modulus_gpa": 47.057, "failures": [], "structure_from_the_learned_potential": {"cubic_cell_side_angstrom": 10.908, "positions_angstrom": {"Al": [[0.785, 7.52, 3.7], [3.3, 10.874, 2.264], [8.108, 10.091, 9.513], [2.418, 5.57, 4.91]], "La": [[7.529, 4.723, 3.04], [8.221, 9.096, 4.773], [2.825, 2.927, 2.83], [5.993, 0.65, 7.306], [0.581, 10.357, 10.405], [10.157, 1.677, 2.634], [0.31, 8.265, 6.873], [10.635, 4.417, 5.85], [3.753, 3.968, 7.825]], "N": [[8.133, 1.09, 9.327], [5.983, 6.58, 7.163], [1.897, 9.051, 4.381], [0.886, 4.111, 7.994], [3.663, 10.254, 6.608], [6.358, 5.806, 1.313], [1.087, 0.358, 5.711], [6.867, 9.096, 8.416], [0.81, 6.527, 5.243], [8.583, 3.757, 8.091], [9.091, 10.332, 1.479], [8.275, 7.388, 6.435], [6.533, 6.557, 4.245], [3.69, 5.482, 6.18], [7.465, 3.828, 10.528], [4.203, 1.337, 1.516], [3.544, 6.14, 3.404], [1.721, 0.741, 2.926], [4.169, 9.339, 9.529], [0.128, 4.811, 10.706], [2.487, 1.825, 7.663], [1.061, 6.504, 2.118], [3.672, 6.989, 0.598], [9.696, 2.303, 0.321], [7.232, 1.46, 1.176], [4.816, 4.623, 10.08], [6.818, 10.016, 10.833], [1.675, 10.001, 8.139], [7.738, 4.597, 5.6], [10.82, 6.696, 8.663], [8.084, 6.495, 9.175], [4.197, 10.485, 3.856], [4.485, 8.017, 5.196], [10.527, 1.61, 7.706], [7.952, 1.77, 6.655]], "O": [[2.416, 5.599, 9.439], [10.466, 10.398, 3.698], [9.51, 8.958, 9.474], [3.314, 7.726, 7.576], [9.571, 10.336, 6.265], [5.849, 3.104, 7.181], [5.277, 8.0, 2.439], [6.48, 10.622, 5.295], [5.991, 1.706, 3.518], [5.893, 7.656, 10.542], [9.646, 5.048, 2.231], [5.701, 3.514, 1.681], [0.884, 2.999, 1.625], [9.811, 7.038, 0.392], [9.957, 8.07, 3.264], [6.771, 10.245, 2.8], [2.88, 4.763, 1.102], [1.732, 8.401, 10.166], [1.099, 2.246, 9.967], [10.079, 2.036, 4.982], [0.611, 9.31, 1.491], [1.71, 3.961, 4.644], [3.22, 9.583, 1.137]], "Si": [[1.196, 10.608, 4.13], [0.773, 5.34, 9.165], [7.11, 6.187, 5.803], [8.887, 1.985, 8.054], [2.691, 6.206, 1.954], [5.836, 9.094, 9.838], [0.215, 3.133, 0.161], [5.773, 0.11, 3.893], [2.205, 0.307, 6.994], [8.106, 4.799, 9.297], [1.044, 2.454, 8.308], [3.149, 8.595, 10.823], [10.631, 5.844, 1.213], [7.394, 3.384, 6.711], [9.625, 7.287, 9.699], [4.967, 7.114, 3.812], [10.39, 0.865, 6.102], [5.435, 7.134, 1.077], [5.691, 1.887, 1.849], [3.227, 9.277, 8.074], [8.117, 2.151, 10.77], [3.532, 9.411, 4.996], [7.286, 7.489, 7.858], [3.488, 5.432, 10.627], [6.004, 4.476, 0.342], [4.375, 6.935, 6.567], [7.454, 10.637, 1.339], [10.188, 9.408, 2.315]]}}, "structure_relaxed_by_dft": {"cubic_cell_side_angstrom": 10.931, "positions_angstrom": {"Al": [[0.787, 7.536, 3.703], [3.301, 10.9, 2.271], [8.125, 10.115, 9.535], [2.421, 5.588, 4.916]], "La": [[7.547, 4.725, 3.045], [8.213, 9.107, 4.79], [2.832, 2.942, 2.837], [6.011, 0.646, 7.343], [0.588, 10.364, 10.45], [10.214, 1.676, 2.642], [0.301, 8.293, 6.857], [10.646, 4.423, 5.87], [3.754, 3.986, 7.836]], "N": [[8.17, 1.091, 9.35], [5.999, 6.581, 7.188], [1.894, 9.067, 4.413], [0.909, 4.14, 8.002], [3.661, 10.269, 6.632], [6.367, 5.812, 1.327], [1.067, 0.347, 5.736], [6.885, 9.109, 8.44], [0.806, 6.535, 5.254], [8.594, 3.769, 8.101], [9.107, 10.33, 1.472], [8.296, 7.394, 6.449], [6.538, 6.563, 4.269], [3.69, 5.499, 6.188], [7.49, 3.833, 10.556], [4.208, 1.343, 1.529], [3.544, 6.164, 3.414], [1.722, 0.743, 2.94], [4.178, 9.336, 9.56], [0.12, 4.825, 10.716], [2.485, 1.832, 7.663], [1.064, 6.508, 2.123], [3.689, 7.002, 0.606], [9.725, 2.296, 0.321], [7.251, 1.465, 1.182], [4.837, 4.634, 10.1], [6.82, 10.071, 10.849], [1.679, 10.021, 8.179], [7.757, 4.6, 5.598], [10.865, 6.732, 8.673], [8.128, 6.511, 9.188], [4.197, 10.504, 3.873], [4.498, 8.031, 5.212], [10.542, 1.653, 7.693], [7.967, 1.777, 6.668]], "O": [[2.429, 5.613, 9.473], [10.489, 10.421, 3.71], [9.53, 8.981, 9.476], [3.336, 7.738, 7.597], [9.563, 10.363, 6.263], [5.851, 3.118, 7.182], [5.293, 8.014, 2.452], [6.489, 10.657, 5.309], [5.982, 1.715, 3.528], [5.926, 7.69, 10.594], [9.665, 5.052, 2.219], [5.718, 3.517, 1.676], [0.899, 2.994, 1.607], [9.854, 7.07, 0.384], [9.983, 8.089, 3.285], [6.785, 10.28, 2.81], [2.882, 4.775, 1.102], [1.739, 8.408, 10.216], [1.097, 2.278, 9.964], [10.085, 2.037, 4.968], [0.617, 9.329, 1.515], [1.72, 3.971, 4.649], [3.235, 9.599, 1.151]], "Si": [[1.197, 10.63, 4.151], [0.785, 5.368, 9.177], [7.127, 6.192, 5.822], [8.899, 2.002, 8.071], [2.696, 6.221, 1.96], [5.854, 9.118, 9.867], [0.21, 3.145, 0.149], [5.772, 0.109, 3.901], [2.198, 0.302, 7.02], [8.139, 4.81, 9.326], [1.045, 2.474, 8.303], [3.165, 8.608, 10.859], [10.659, 5.86, 1.204], [7.41, 3.392, 6.717], [9.654, 7.308, 9.709], [4.981, 7.125, 3.826], [10.39, 0.872, 6.108], [5.455, 7.147, 1.092], [5.705, 1.891, 1.85], [3.23, 9.287, 8.106], [8.142, 2.156, 10.796], [3.541, 9.428, 5.019], [7.307, 7.498, 7.883], [3.511, 5.443, 10.653], [6.029, 4.489, 0.341], [4.394, 6.946, 6.582], [7.474, 10.662, 1.341], [10.203, 9.428, 2.327]]}}, "run_times": ["melt and quench on the learned potential PET-MAD-S 1.6 (with VASP's single points, to correct its pressure), 6 runs (97 to 104 atoms): 5,345 to 9,428 s each on 4 vCPUs (AMD EPYC, Intel Xeon).", "r²SCAN+rVV10 relaxation in VASP, 6 runs (97 to 104 atoms): 480 to 593 s each on 16 vCPUs (AMD EPYC, Intel Xeon).", "r²SCAN response to a field in VASP, 4 runs (97 to 104 atoms): 949 to 1,945 s each on 16 vCPUs (AMD EPYC, Intel Xeon).", "r²SCAN+rVV10 force constants in VASP, 4 runs (97 to 104 atoms): 498 to 969 s each on 16 vCPUs (AMD EPYC, Intel Xeon).", "r²SCAN+rVV10 elastic constants in VASP, 6 runs (97 to 104 atoms): 885 to 2,642 s each on 16 vCPUs (AMD EPYC, Intel Xeon).", "HSE06 levels in VASP, 4 runs (97 to 104 atoms): 226 to 318 s each on 16 vCPUs (AMD EPYC).", "r²SCAN optical spectrum in VASP, 4 runs (97 to 104 atoms): 563 to 1,100 s each on 16 vCPUs (AMD EPYC, Intel Xeon)."]}